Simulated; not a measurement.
{"title": "an adsorbed AlI taking I from the terrace, and leaving as AlI₂, on Al(111) with 1 I on the cell's terrace", "sort": "a metal adatom's uptake of a ligand, and its desorption", "process": "chemical etching, by neutral molecules or atoms in a vacuum, with no ions, light or solvent", "equation": "*AlI + *I → AlI₂(g)", "notation": "A star marks an atom or group that is bound to the metal, and (g) one molecule in the gas. The adatom is written with every ligand that touches it, whether or not that also touches the terrace.", "surface": "Al(111), with one Al adatom as *AlI, and 1 further I on the terrace in each cell (0.9 per nm²). A learned potential relaxed 240 arrangements, and DFT 3 of the lowest that have just those ligands on the adatom, a further I near it and a whole terrace. The lowest that kept those ligands and the terrace in DFT is used, and another form may be lower.", "series": [{"series": "A metal's adatom takes a ligand from the terrace and desorbs (the element that it takes: I; the atoms of that element that it already has: 1; its other ligands, which are O atoms: 0; the atoms of that element on the cell's terrace: 1)", "what_changes": "the metal and its face", "here": "Al on Al(111)"}, {"series": "A metal's adatom takes a ligand from the terrace and desorbs (the metal and its face: Al on Al(111); the atoms of that element that it already has: 1; its other ligands, which are O atoms: 0; the atoms of that element on the cell's terrace: 1)", "what_changes": "the element that it takes", "here": "I"}, {"series": "A metal's adatom takes a ligand from the terrace and desorbs (the metal and its face: Al on Al(111); the element that it takes: I; its other ligands, which are O atoms: 0; the atoms of that element on the cell's terrace: 1)", "what_changes": "the atoms of that element that it already has", "here": 1}, {"series": "A metal's adatom takes a ligand from the terrace and desorbs (the metal and its face: Al on Al(111); the element that it takes: I; the atoms of that element that it already has: 1; its other ligands, which are O atoms: 0)", "what_changes": "the atoms of that element on the cell's terrace", "here": 1}], "method": {"slab": "The slab was cut from the bulk crystal, with 4 atomic layers. The lowest 2 are held at the bulk's places. For this record DFT relaxed all but the 32 held atoms of the slab's 67 (Al₆₅I₂), in a periodic cell of 11.28 by 11.28 Å at 120° (1.10 nm²) that is 25 Å high.", "dft": "Plane-wave PAW DFT, with a cutoff of 510 eV (around which the plane waves fade out), a 3×3 mesh of k-points centred on Γ, Gaussian smearing of 0.2 eV and a dipole correction. Each gas is one molecule in a box, at the same cutoff. Structures were converged on r²SCAN+rVV10's own forces, to 0.03 eV/Å unless a doubt says otherwise, by our optimiser, in which a learned potential only chooses the next point. Each energy is then a single point with a search for lower electronic states, magnetic ones included. The values in rev-vdW-DF2 and RPBE are such single points on r²SCAN+rVV10's structures, and not those methods' own minima or saddles. RPBE has no dispersion term, so can put a state that dispersion binds, as it does a large adsorbed molecule, far too high.", "search": "Paths were searched with the potential PET-MAD (PET-MAD-S 1.6, learned from r²SCAN without spin), with D3(BJ) added. From 2 choices of reacting atoms it relaxed 96 poses with the bonds half made, tried to climb from 16 of them to saddles, and drove the bonds from 10 other starts, and found 10 paths, repeats included. The choices were of these sorts: with I pulled along the terrace; with I pulled off the terrace. 3 of the lowest paths were then tried in DFT. The record gives the lowest, preferring those without side reactions. Each saddle has a negative curvature in DFT, and was followed down on both sides. A lower path, or another reaction altogether, may exist. Beside those counts, a second search from 34 new starts, with another learned potential, offered DFT one further path.", "zero_point_terms": "They are harmonic, from the vibrations of 8 atoms at and around the reacting bonds, with all the others held.", "warnings": "The optimiser's points go through the program's interface for dynamics, which can warn of a trajectory's energy whenever the search jumps to an unrelated structure. A real change of electronic state at a given structure shows against its single point, and is then listed as a doubt."}, "known_errors": ["This sort of step hasn't been checked against measurements. In a related check of 14 measured bonds of H, O, Cl and I atoms to metals, r²SCAN+rVV10 overbound by a mean 12% (28% in the four with a halogen), where RPBE erred by 5%.", "In 25 such steps whose site and path were searched again, from other seeds and harder, the barrier moved by a mean 0.09 eV (16%). It fell by 0.1 to 0.2 eV in four, and rose by 0.1 to 0.5 eV in six. ", "Energies are electronic ones, extrapolated to no smearing, with no zero-point, thermal or entropy terms and no spin–orbit coupling. They hold for this slab and coverage, and the slab's size wasn't varied for this case.", "The adatom stands for one that a step edge, an ion or earlier etching has supplied, and the cost of making it isn't included. Real metals often etch through a thicker reacted layer, or as dimers and trimers, which weren't calculated."], "doubts": ["The leaving molecule has an open shell, for which semilocal DFT without spin–orbit coupling is less sure. That bears only on the energies to the gas."], "reacting_bonds": {"mechanism_searched": "The adatom binds one more I, which may also stay bound to the terrace. The path ends at the adsorbed AlI₂, if that has a minimum, and the desorption is then given only as an energy.", "bonds_to_form": ["Al65–I67"], "bonds_free_to_break_or_stay": ["Al62–I67"]}, "outcome": "One saddle was found on the path. The step's largest rise is from the path's end to the products apart. The barrier's saddle is that of the approach across the terrace, with the new bond's atoms still 4.2 Å apart. At the path's end the new ligand is on 1 terrace atom.", "values": [{"quantity": "barrier", "definition": "The energy of the saddle less that of the surface before the step.", "eV": {"r²SCAN+rVV10": 0.01, "rev-vdW-DF2": 0.01, "RPBE": 0.02}, "agreement": "The slab's 2 methods with dispersion span 0.00 eV.", "zero_point_term_to_add_eV": {"r²SCAN+rVV10": 0.0}}, {"quantity": "reverse barrier", "definition": "The energy of the saddle less that of the path's end.", "eV": {"r²SCAN+rVV10": 0.3, "rev-vdW-DF2": 0.28, "RPBE": 0.25}, "agreement": "The slab's 2 methods with dispersion span 0.02 eV, or 7% of r²SCAN+rVV10's value.", "zero_point_term_to_add_eV": {"r²SCAN+rVV10": -0.01}}, {"quantity": "largest rise", "definition": "Each method's own largest rise from one state to a later one, between the reactants and the products, among the states that it calculated. In r²SCAN+rVV10 it's from the path's end to the products apart.", "eV": {"r²SCAN+rVV10": 2.43, "rev-vdW-DF2": 2.38, "RPBE": 1.63}, "agreement": "The slab's 2 methods with dispersion span 0.05 eV, or 2% of r²SCAN+rVV10's value.", "zero_point_term_to_add_eV": {"r²SCAN+rVV10": -0.02}}, {"quantity": "reaction energy", "definition": "The energy of the products apart less that of the surface before the step. It's negative where the step releases energy. The surface after was relaxed from this path's end, and may not be in its lowest form.", "eV": {"r²SCAN+rVV10": 2.14, "rev-vdW-DF2": 2.11, "RPBE": 1.41}, "agreement": "The slab's 2 methods with dispersion agree on the sign, and span 0.03 eV, or 1% of r²SCAN+rVV10's value. RPBE, without dispersion, has the same sign as r²SCAN+rVV10.", "zero_point_term_to_add_eV": {"r²SCAN+rVV10": -0.01}}, {"quantity": "reaction energy before anything leaves", "definition": "The energy of the path's end less that of the surface before the step. The path's end may not be the adsorbed product's lowest form.", "eV": {"r²SCAN+rVV10": -0.29, "rev-vdW-DF2": -0.26, "RPBE": -0.22}, "agreement": "The slab's 2 methods with dispersion agree on the sign, and span 0.03 eV, or 10% of r²SCAN+rVV10's value. RPBE, without dispersion, has the same sign as r²SCAN+rVV10.", "zero_point_term_to_add_eV": {"r²SCAN+rVV10": 0.01}}, {"quantity": "desorption energy of what leaves", "definition": "The energy of the products apart less that of the path's end. It includes the surface's relaxation afterwards, and no barrier to it was searched for. The path's end may not be the adsorbed product's lowest form.", "eV": {"r²SCAN+rVV10": 2.43, "rev-vdW-DF2": 2.38, "RPBE": 1.63}, "agreement": "The slab's 2 methods with dispersion agree on the sign, and span 0.05 eV, or 2% of r²SCAN+rVV10's value. RPBE, without dispersion, has the same sign as r²SCAN+rVV10.", "zero_point_term_to_add_eV": {"r²SCAN+rVV10": -0.02}}], "rate_constants": {"about": "log₁₀ of rates in s⁻¹ over one saddle at one site, by harmonic transition-state theory. Each takes its method's energies, and r²SCAN+rVV10's quantum vibrations of the atoms that the zero-point terms cover, with those under 50 cm⁻¹ raised to that. The spread is that of the methods with dispersion. It isn't the whole error, since tunnelling, other paths, anharmonic motion and the other atoms' entropy are left out. None is given where a barrier is too low for the theory, or from a molecule that the method binds by under 3kT. They haven't been checked against measurements, and aren't rates of growth or etching.", "tables": [{"of": "Backwards from the path's end over the saddle.", "rates": [{"celsius": 25, "log10_per_second": {"r²SCAN+rVV10": 7.3, "rev-vdW-DF2": 7.8, "RPBE": 8.3}, "spread_in_decades": 0.5}, {"celsius": 250, "log10_per_second": {"r²SCAN+rVV10": 9.5, "rev-vdW-DF2": 9.8, "RPBE": 10.1}, "spread_in_decades": 0.3}, {"celsius": 600, "log10_per_second": {"r²SCAN+rVV10": 10.7, "rev-vdW-DF2": 10.8, "RPBE": 11.0}, "spread_in_decades": 0.1}]}]}, "notes": ["A separate search found no form of the adsorbed product that lies more than 0.05 eV below the path's end in r²SCAN+rVV10."], "states": {"about": "All of these are r²SCAN+rVV10's, unless a key names another method. An atom's number is its place in the cell, and a bonded neighbour is any atom within about 1.3 times the sum of the covalent radii, which at a saddle can be a mere contact. Energies count from the surface before the step, with any arriving gas far away. An imaginary wavenumber is from DFT's curvature along a direction that the optimiser's model gave, so its size is a lower limit. Bader's charges are left out where their basins were doubtful, and on a slab with covalent bonds between like atoms, where their signs can mislead. Löwdin's are on another scale, and are too positive by the electrons that their orbitals miss, as their mean shows. Atoms' moments are Hirshfeld's. Where a molecule has no bound empty level, its LUMO is a state of its box. The dipole is the whole cell's, and is positive where its positive end is on top.", "in_order": [{"state": "the surface before the step", "is": "a minimum", "energy_eV": 0.0, "lengths_Å": {"Al65–I67": 4.45, "Al62–I67": 2.9}, "bonded_neighbours_Å": {"Al62": "9 Al at 2.78 to 2.92, I67 2.90", "Al65": "I66 2.49, Al52 2.61, Al56 2.63, Al53 2.63", "I67": "Al51 2.88, Al62 2.90"}, "loewdin_charges_e": {"Al62": 0.09, "Al65": 0.22, "I67": -0.06, "mean of all atoms": 0.05}, "work_function_eV": 4.69, "dipole_e_Å": -0.35}, {"state": "the path's start", "is": "a minimum", "energy_eV": 0.0, "lengths_Å": {"Al65–I67": 4.46, "Al62–I67": 2.89}}, {"state": "the saddle", "is": "a saddle", "energy_eV": 0.01, "lengths_Å": {"Al65–I67": 4.18, "Al62–I67": 3.28}, "angles_deg": {"Al62–I67–Al65": 112}, "imaginary_wavenumber_per_cm": 18, "bonded_neighbours_Å": {"Al62": "9 Al at 2.79 to 2.85", "Al65": "I66 2.48, Al53 2.62, Al52 2.62, Al56 2.63", "I67": "Al51 2.71"}, "loewdin_charges_e": {"Al62": 0.08, "Al65": 0.23, "I67": -0.1, "mean of all atoms": 0.05}, "work_function_eV": 4.76, "dipole_e_Å": -0.39}, {"state": "the path's end", "is": "a minimum", "energy_eV": -0.29, "lengths_Å": {"Al65–I67": 2.64, "Al62–I67": 4.28}, "bonded_neighbours_Å": {"Al62": "9 Al at 2.79 to 2.83", "Al65": "I66 2.52, I67 2.64, Al52 2.61, Al56 2.61, Al53 3.16", "I67": "Al65 2.64, Al51 3.01"}, "loewdin_charges_e": {"Al62": 0.06, "Al65": 0.25, "I67": -0.03, "mean of all atoms": 0.05}, "work_function_eV": 4.65, "dipole_e_Å": -0.33, "other_bonds_since_the_reactants": "Al53–Al65 parted"}, {"state": "the surface after the step", "is": "a minimum", "bonded_neighbours_Å": {"Al62": "9 Al at 2.82 to 2.83"}, "loewdin_charges_e": {"Al62": 0.05, "mean of all atoms": 0.05}, "work_function_eV": 4.14, "dipole_e_Å": 0.0}, {"state": "the leaving gas", "is": "a molecule of AlI₂", "lengths_Å": {"Al65–I67": 2.49}, "bonded_neighbours_Å": {"Al65": "I66 2.49, I67 2.49", "I67": "Al65 2.49"}, "bader_charges_e": {"Al65": 1.43, "I67": -0.72}, "loewdin_charges_e": {"Al65": 0.38, "I67": -0.11, "mean of all atoms": 0.05}, "moments_muB": {"molecule": 1.0, "Al65": 0.69, "I66": 0.15, "I67": 0.15}, "homo_lumo_gap_eV": {"r²SCAN+rVV10": 1.97}}]}, "structures": {"about": "Positions in Å of the reacting groups and the atoms that hold them, with the vacuum along +z. The minima and saddles are r²SCAN+rVV10's. The slab is periodic in its plane, so two bonded atoms may be printed a cell apart.", "the path's start": "Al51 2.83 1.62 13.01; Al52 1.32 4.02 12.89; Al53 2.83 6.58 12.94; Al56 4.31 4.03 12.93; Al62 1.42 -0.82 13.00; Al65 2.77 4.83 14.90; I66 2.73 4.76 17.39; I67 2.00 0.48 15.52", "the saddle": "Al51 2.83 1.60 13.07; Al52 1.33 4.03 12.90; Al53 2.83 6.61 12.92; Al56 4.30 4.03 12.93; Al62 1.41 -0.83 12.91; Al65 2.79 4.89 14.90; I66 2.78 5.05 17.38; I67 2.29 0.81 15.61", "the path's end": "Al51 2.82 1.62 13.02; Al52 1.31 4.08 12.89; Al53 2.82 6.51 12.91; Al56 4.33 4.08 12.90; Al62 1.41 -0.81 12.88; Al65 2.82 4.16 15.02; I66 2.82 5.93 16.81; I67 2.82 1.72 16.03"}, "run_times": ["search for an adatom's site with the learned potential PET-MAD and D3(BJ), 2 runs (67 atoms): 542 to 577 s each on 16 vCPUs (AMD EPYC).", "r²SCAN+rVV10 relaxation, with the learned potential PET-MAD choosing the steps, 8 runs (64 to 67 atoms): 41 to 214 s each on 16 vCPUs (AMD EPYC, AMD EPYC 9R45, Intel Xeon, Intel Xeon 6975P-C).", "r²SCAN+rVV10 single point, with a search for lower electronic states, 11 runs (64 to 67 atoms): 107 to 362 s each on 16 vCPUs (AMD EPYC, Intel Xeon, Intel Xeon 6975P-C).", "r²SCAN+rVV10 relaxations of a molecule in the DFT code, from several shapes and spins (3 atoms): 311 s on 8 vCPUs (AMD EPYC 9755).", "search for the step's paths with the learned potential PET-MAD and D3(BJ) (67 atoms): 525 s on 16 vCPUs (Intel Xeon).", "starts for a second search with the learned potential PET-MAD and D3(BJ) (67 atoms): 389 s on 8 vCPUs (AMD EPYC).", "searches for saddles and their ends with a learned potential, and not DFT (67 atoms): 15 s on one shared H100.", "single points on a second search's paths with the learned potential PET-MAD and D3(BJ) (67 atoms): 37 s on 4 vCPUs (AMD EPYC).", "r²SCAN+rVV10 search for saddles and their ends in the DFT code, with the learned potential PET-MAD choosing the steps (67 atoms): 714 s on 16 vCPUs (Intel Xeon).", "r²SCAN+rVV10 relaxation of a molecule in the DFT code, with the learned potential PET-MAD choosing the steps, 2 runs (3 atoms): 122 to 129 s each on 8 vCPUs (Intel Xeon).", "r²SCAN+rVV10 single point of a molecule in the DFT code, with a search for lower electronic states, 2 runs (3 atoms): 98 to 103 s each on 8 vCPUs (Intel Xeon).", "rev-vdW-DF2 single point of a molecule in the DFT code, with a search for lower electronic states (3 atoms): 66 s on 8 vCPUs (Intel Xeon).", "RPBE single point of a molecule in the DFT code, with a search for lower electronic states (3 atoms): 46 s on 8 vCPUs (Intel Xeon).", "rev-vdW-DF2 single point, with a search for lower electronic states, 2 runs (67 atoms): 131 to 177 s each on 16 vCPUs (Intel Xeon).", "RPBE single point, with a search for lower electronic states, 2 runs (67 atoms): 59 to 102 s each on 16 vCPUs (AMD EPYC, Intel Xeon).", "rev-vdW-DF2 single points on 3 structures in the DFT code, with a search for lower electronic states (67 atoms): 387 s on 16 vCPUs (AMD EPYC).", "RPBE single points on 3 structures in the DFT code, with a search for lower electronic states (67 atoms): 249 s on 16 vCPUs (AMD EPYC).", "r²SCAN+rVV10 force constants by finite differences in the DFT code, 4 runs (64 to 67 atoms): 204 to 1,275 s each on 16 vCPUs (AMD EPYC, Intel Xeon).", "r²SCAN+rVV10 force constants by finite differences in the DFT code (3 atoms): 301 s on 8 vCPUs (Intel Xeon)."]}